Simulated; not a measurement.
{"formula": "Sb2Te", "space_group": "P-3m1", "property": "phonon-limited electrical resistivity", "method": {"name": "An attempt at harmonic phonons and their coupling to the electrons by linear response in PBEsol, with spin–orbit coupling, and then at the Boltzmann equation, whose result our own script scales to the converged plasma energy", "program": "dft"}, "notes": ["The second relaxation and the linear response have no dispersion forces.", "The second relaxation has no spin–orbit coupling.", "It's in PBEsol since the DFT code's linear response in r²SCAN doesn't take spin–orbit coupling."], "caution": "Some of these results are doubtful; see the notes after them.", "values": {"resistivity_300K_microohm_cm": null}, "structure": {"cell": {"a": 4.31, "c": 17.787}, "sites": [["Sb", "2c", 0, 0, 0.3489], ["Sb", "2d", "1/3", "2/3", 0.11], ["Sb", "2d", "1/3", "2/3", 0.4343], ["Te", "1a", 0, 0, 0], ["Te", "2d", "1/3", "2/3", 0.7948]], "relaxed_in": "r²SCAN+rVV10", "starting_structure": "a calculated one from the Materials Project"}, "ground_state": {"method": "r²SCAN+rVV10", "program": "dft", "energy_above_hull_meV_per_atom": 6, "magnetic_order": "none"}, "notes_on_the_results": {"notes": ["No value is given. It is a semimetal or a poor metal, with a plasma energy of 0.9 eV in PBEsol, whose few carriers depend too much on the functional and the mesh.", "Its Fermi surface has features that are too fine for the mesh. The run's numbers follow all the same. They may be far off.", "The DFT code relaxed the crystal again in PBEsol, where its volume is 3.5% smaller, its cell's proportions change by 3% and its atoms move by up to 0.10 Å. Linear response gave its harmonic phonons and their coupling to the electrons, with spin–orbit coupling, on a mesh that stands for a supercell 13 Å wide. The electrons' smearing of 0.4 eV, with which the phonons were calculated, can hide a weak charge-density wave.", "By the Boltzmann equation, phonons give a perfect crystal 61.4 μΩ cm at 300 K, as the inverse of its mean conductivity. It is 59.6 in the plane of a and b, and 65.4 along c.", "Carriers, in PBEsol: a plasma energy of 0.89 eV, 0.03 states per eV per atom at the Fermi level, and a root mean square speed of 0.53 × 10⁶ m/s. The plasma energy is a root mean square over directions. It is 0.891 in the plane of a and b, and 0.882 along c. The density of states is averaged over much less than 0.1 eV, and a mean over that range differs from it.", "Scattering: λ = 0.05, and λ_tr = 0.05 with each collision counted by how much it turns the current. Half of λ_tr comes from phonons under 11.1 meV. The lifetime, by Drude's formula, is 101 fs.", "In μΩ cm, the resistivity is 1207 λ_tr over the square of the plasma energy in eV, times 0.99 for how fully 300 K excites the phonons, and times 0.85 for the rest: the current favours the states that scatter least, and the bands change within kT of the Fermi level. With only the temperature and the phonons' excitation changed, as in Ziman's formula, it rises by 0.343% per K at 300 K, and falls to 13 μΩ cm at 77 K, where that formula errs high. Half of the resistivity at 77 K comes from phonons under 8.8 meV.", "The mean free path, weighted by the current, is 72.3 nm. A square wire 8 nm wide along a, the best of three directions at right angles, would have 369 μΩ cm, if its walls scatter every electron diffusely. Wires in other directions may differ: in our two tests on cubic metals, they gave up to 7% more in NiAl, and about twice as much in ReO₃.", "By Drude's formula, the resistivity is scaled from the plasma energy on the Fermi surface's mesh to the converged one. The mean free path isn't scaled, and its change with the mesh isn't given. With an eighth of the points on the mesh for the Fermi surface, the resistivity comes out 103% higher, and changes by up to 114% along single directions, and the wire's differs by 19%. That is usually mostly the coarser mesh's own error, and no error bar. The density of states on the mesh for the Fermi surface is 21% above the converged one, so λ is probably about as much too high. The phonons' own mesh wasn't refined. The phonons were calculated directly at none of the wavevectors that would double the primitive cell, so an instability there could be missed. Plainly interpolated, some phonons would be imaginary, and only their correction on a finer mesh of k-points makes them real, so λ is rougher than usual.", "The remaining notes are on the crystal's structure and ground state.", "The ground state's bands, in r²SCAN+rVV10, touch or overlap only slightly, and that functional can close a real gap."], "on_the_method": {"known_error": "In our tests on 16 heavy metals it gave 0.6 to 1.3 times the measured resistivities, and typically 0.85 times. Those runs had passed the checks that this one failed."}}, "run_times": {"this_property": ["PBEsol single point (9 atoms, 36 k-points): 5 s on 4 vCPUs (AMD EPYC).", "PBEsol relaxation, 2 runs (9 atoms, 8 steps): 11 s (98 k-points) and 39 s (225 k-points) on 4 vCPUs.", "PBEsol relaxation (9 atoms, 441 k-points, 5 steps): 7 s on 16 vCPUs (AMD EPYC).", "PBEsol+SOC DFPT electron–phonon coupling with its ground state, Boltzmann resistivity and Eliashberg equations (9 atoms, 243 k-points, 9-point q-mesh, 4,608-point fine k- and q-mesh): 8.3 h on 60 vCPUs (Intel Xeon).", "Together these used 500 vCPU-hours."]}}